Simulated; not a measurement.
{"formula": "C16H12MnN2O4", "space_group": "P-1", "property": "barrier to an ion's migration", "of": {"ion": "O", "charge": -2, "mechanism": "vacancy", "path": "the easiest"}, "method": {"name": "r²SCAN+rVV10 in a supercell, on paths from nudged elastic bands in the learned potential PET-OMat", "program": "The DFT code, with UPET 0.3.1 and ASE 3.30 for the paths", "known_error": "For doubly charged ions in magnets we have compared only two barriers with measurements, and r²SCAN+U was within the measured range for Co in CoO, and 0.4 eV above it for Ni in NiO, where half of that came from a saddle that ended in a higher electronic state."}, "notes": ["Within one search, any second potential only recalculates the energies, with no atom moved, and its figures aren't given here.", "The remaining notes are on the crystal's structure and ground state.", "Without a U, the gap in r²SCAN+rVV10 of a compound with moments on an open d shell can be several times too narrow.", "r²SCAN+rVV10 can choose the wrong magnetic order, or give one to a crystal that really has none."], "caution": "Some of these results are doubtful; see the notes after them.", "structure": {"cell": {"a": 4.914, "b": 7.838, "c": 9.495, "alpha": 69.05, "beta": 79.76, "gamma": 74.23}, "sites": [["N", "2i", 0.0412, 0.8127, 0.8503], ["H", "2i", 0.0746, 0.5218, 0.5915], ["H", "2i", 0.136, 0.7397, 0.3512], ["H", "2i", 0.2514, 0.5176, 0.1716], ["H", "2i", 0.2754, 0.3137, 0.0172], ["H", "2i", 0.3557, 0.9262, 0.7035], ["H", "2i", 0.3944, 0.1827, 0.5214], ["Mn", "1a", 0, 0, 0], ["C", "2i", 0.059, 0.607, 0.6619], ["C", "2i", 0.1216, 0.415, 0.2068], ["C", "2i", 0.1286, 0.3068, 0.1175], ["C", "2i", 0.2203, 0.8297, 0.7248], ["C", "2i", 0.2317, 0.7355, 0.623], ["C", "2i", 0.3385, 0.7696, 0.3529], ["C", "2i", 0.4111, 0.7751, 0.4806], ["C", "2i", 0.5027, 0.8167, 0.2027], ["O", "2i", 0.2487, 0.1601, 0.8092], ["O", "2i", 0.3783, 0.8282, 0.0924]], "relaxed_in": "r²SCAN+rVV10", "starting_structure": "a measured one from the Crystallography Open Database"}, "values": {"barrier_eV": null}, "ground_state": {"method": "r²SCAN+rVV10", "program": "dft", "energy_above_hull_meV_per_atom": 219, "magnetic_order": "antiferromagnetic"}, "notes_on_the_results": {"notes": ["No barrier is given, since with the charge of O as a simple ion, the supercell of one of the vacancy's forms has an empty level that is no higher than the top of the crystal's valence band, so the vacancy wouldn't keep that charge in r²SCAN+rVV10.", "The search ran in the learned potential PET-OMat, in a supercell of 70 atoms that repeats every 8.0 Å, with the crystal's lattice held. The vacancy is made by removing O²⁻, against a uniform background charge. O has covalent bonds here, so a real vacancy may take a lower charge.", "As the potential relaxes it in this supercell, without DFT, the vacancy can rest in several forms. The lowest turned up only along one of the paths, and is at O2. Another, which is 0.12 eV higher, is at O2. Another, which is 0.16 eV higher, is at O1. In r²SCAN+rVV10, O2 is the lowest, and the form that turned up along a path is 0.05 eV higher and O1 is 0.08 eV higher.", "Energies are counted from the vacancy's lowest form, and the potential's values, in the same supercell, are in brackets. Those values and all of the potential's other figures below come from structures that the potential relaxed and DFT didn't. The potential's figures are counted from its own lowest form, which it puts 0.12 eV below the one that is lowest in r²SCAN+rVV10. The vacancy's hop calculated in r²SCAN+rVV10 is one from O2 to O1, of 3.04 Å, with its saddle at 0.74 eV (0.95).", "The potential's own energies, on structures that it relaxed and DFT didn't, give 0.95 eV in this supercell. Taken as they stand, DFT's give a path along a at 0.74 eV. That figure fails a check, so it may be far off, and doesn't count as a value. The path also needs 1 other kind of hop, with a lower saddle, which only the potential calculated.", "The potential's own figures are also in doubt, since the top of a hop that may decide the barrier changes from 0.95 to 0.45 eV between supercells of 70 and 280 atoms.", "The remaining notes are on the crystal's structure and ground state.", "Its volume ends 5% smaller than in the measured structure from which it began. The calculation leaves out thermal and zero-point expansion."]}, "run_times": {"this_property": ["The learned potential PET-OMat, relaxations and nudged elastic bands for a vacancy's hops, then single points of the smaller cell in MACE-MPA-0 (69 atoms, at least 5 paths, minima and saddles relaxed again with 279 atoms): 3.8 h on 16 vCPUs (AMD EPYC).", "The learned potential PET-OMat, finite-difference Hessian to precondition DFT's steps, 4 runs (69 atoms): 39 to 49 s each on 4 vCPUs (AMD EPYC), summing to 3.0 min.", "r²SCAN+rVV10 single point, 16 runs (69 atoms, 1 k-point, spin-polarised, charged cell): 26 to 48 s each on 4 vCPUs (Intel Xeon), summing to 9.5 min.", "Together these used 62 vCPU-hours."]}}